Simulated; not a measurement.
{"series": "The step along [1-11] between (110) terraces, on the (3 2 -1) faces of C11b crystals", "what_changes": "the crystal", "about": "These values are gathered from the members' own records, and the series may have further members that aren't given here. A pair of members is compared in the methods that have both. The methods disagree on it if two put it in opposite orders, each by more than any stated margin, and it's otherwise too close to tell if one is within that margin. Signs are counted likewise. A percentage is null where the mean size is within the margin. Agreement between methods doesn't show that they're right.", "quantities": [{"quantity": "the step's energy, in meV/Å, with its lowest ending and the chemical potentials midway", "methods_and_checks": ["Single points in VASP on PBEsol's structures, each stretched to the method's own bulk lattice, at 0 K and with no reconstruction. The slabs are about 18 Å thick, with 0.3 eV of smearing. The method missed our check against 13 measured step energies: r²SCAN+rVV10 was within 20% on Cu, Ag, Pt and Pb, but far off on TiN(111) and Nb(110). Its dipoles were 28% and 76% under two measured ones."], "members": [{"member": "MoSi₂", "r²SCAN+rVV10": 110.9, "PBEsol": 121.8, "RPBE": 85.9, "LDA": 123.4}, {"member": "WSi₂", "r²SCAN+rVV10": 85.7, "PBEsol": 97.1, "RPBE": 59.9, "LDA": 100.9}], "agreement": {"margin": 3.0, "all methods": {"on_each_member's_sign": {"agree": 2, "disagree": 0}, "on_each_pair's_order": {"agree": 1, "disagree": 0}}, "PBEsol against r²SCAN+rVV10": {"on_each_member's_sign": {"agree": 2, "disagree": 0}, "on_each_pair's_order": {"agree": 1, "disagree": 0}, "mean_difference": 11.1, "mean_absolute_difference_as_percent_of_the_mean_size": 11.3, "mean_absolute_difference_in_changes_between_members_as_percent_of_their_mean_size": 2.0}, "RPBE against r²SCAN+rVV10": {"on_each_member's_sign": {"agree": 2, "disagree": 0}, "on_each_pair's_order": {"agree": 1, "disagree": 0}, "mean_difference": -25.4, "mean_absolute_difference_as_percent_of_the_mean_size": 25.8, "mean_absolute_difference_in_changes_between_members_as_percent_of_their_mean_size": 3.2}, "LDA against r²SCAN+rVV10": {"on_each_member's_sign": {"agree": 2, "disagree": 0}, "on_each_pair's_order": {"agree": 1, "disagree": 0}, "mean_difference": 13.9, "mean_absolute_difference_as_percent_of_the_mean_size": 14.1, "mean_absolute_difference_in_changes_between_members_as_percent_of_their_mean_size": 10.7}}}, {"quantity": "the step's dipole, in debye for each period, with its lowest ending and the chemical potentials midway", "methods_and_checks": ["Single points in VASP on PBEsol's structures, each stretched to the method's own bulk lattice, at 0 K and with no reconstruction. The slabs are about 18 Å thick, with 0.3 eV of smearing. The method missed our check against 13 measured step energies: r²SCAN+rVV10 was within 20% on Cu, Ag, Pt and Pb, but far off on TiN(111) and Nb(110). Its dipoles were 28% and 76% under two measured ones."], "members": [{"member": "MoSi₂", "r²SCAN+rVV10": -0.214, "PBEsol": -0.143, "RPBE": -0.188, "LDA": -0.13}, {"member": "WSi₂", "r²SCAN+rVV10": -0.265, "PBEsol": -0.171, "RPBE": -0.209, "LDA": -0.155}], "agreement": {"margin": 0.02, "all methods": {"on_each_member's_sign": {"agree": 2, "disagree": 0}, "on_each_pair's_order": {"agree": 1, "disagree": 0}}, "PBEsol against r²SCAN+rVV10": {"on_each_member's_sign": {"agree": 2, "disagree": 0}, "on_each_pair's_order": {"agree": 1, "disagree": 0}, "mean_difference": 0.0825, "mean_absolute_difference_as_percent_of_the_mean_size": 34.4, "mean_absolute_difference_in_changes_between_members_as_percent_of_their_mean_size": 45.1}, "RPBE against r²SCAN+rVV10": {"on_each_member's_sign": {"agree": 2, "disagree": 0}, "on_each_pair's_order": {"agree": 1, "disagree": 0}, "mean_difference": 0.041, "mean_absolute_difference_as_percent_of_the_mean_size": 17.1, "mean_absolute_difference_in_changes_between_members_as_percent_of_their_mean_size": 58.8}, "LDA against r²SCAN+rVV10": {"on_each_member's_sign": {"agree": 2, "disagree": 0}, "on_each_pair's_order": {"agree": 1, "disagree": 0}, "mean_difference": 0.097, "mean_absolute_difference_as_percent_of_the_mean_size": 40.5, "mean_absolute_difference_in_changes_between_members_as_percent_of_their_mean_size": 51.0}}}]}